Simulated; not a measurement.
{"material": "amorphous SiO₂/largely crystalline HfO₂ with an oxide layer of 50% Ra and 50% Th", "family": "dipole layers between amorphous silica and largely crystalline hafnia", "design": {"dopant": "Ra", "codopant": "Th", "share": 50}, "added_cations_1e14_per_cm2": {"Ra": 3.63, "Th": 3.63}, "method": "Learned potentials made this structure. NEP89 quenched the two films, and PET-MAD relaxed them, and then, with every mass set to 25 u, melted the middle of the stack at 5000 K, held it at 3200 K for 4.5 ps, cooled it to 1400 K in 9 ps and then to 100 K, and relaxed it. r²SCAN at 500 eV (PAW, Γ point, dipole correction) then relaxed it for up to 12 steps, towards 0.12 eV/Å. Atoms tagged 0 stayed where the potentials put them, and those tagged 2 moved as one body. The undoped stacks' and crystalline oxides' values were calculated beforehand in the DFT code, with the same PAW files. A threshold shift is the vacuum step of a blank, which is the same stack with a layer of HfO₂, less this stack's.", "check_against_measurements": "This method missed its check: for six elements, differences between mean shifts were 0.32 V off, where 0.25 was allowed and predicting no change gives 0.44. That supports a large change's direction, and not its size. The other quantities are unchecked. No measured shift was compared for Ra. No measured shift was compared for Th.", "limits": "There is no silicon channel, gate metal or fixed charge, and the layer was put at the interface by hand. The potentials have no explicit long-range electrostatics. PET-MAD's energies favour large dipoles more than r²SCAN's do, so it probably exaggerates differences between layers. The slab's free faces can set its gap. The melt's height is fixed by an assumed volume for each oxide, which the added thickness mostly repeats.", "note": "This is one small glass. Its step scatters from glass to glass by 0.6 to 1.2 V, depending on the layer, so only the mean of many is a prediction. A state's shares are as the DFT code divides it among the atoms, and another division would give other shares.", "zero_of_the_shifts": "The blank only adds HfO₂ to HfO₂, which should shift nothing, yet its vacuum step lies 0.26 ± 0.05 V from that of the stack with no layer, for an unknown cause. So the zero of these shifts is unsure by about that much, and those from the blank were mostly more negative than the measured ones.", "threshold_shift_of_all_cells_V": {"mean": -0.759, "standard_error": 0.076, "cells": 128, "mean_from_the_stack_with_no_layer": -0.494}, "r2SCAN": {"vacuum_step_hafnia_less_silica_eV": -0.917, "slab_gap_eV": 3.988, "highest_filled_state_shares": {"O": 0.95, "Si": 0.02, "Hf": 0.01, "Ra": 0.01, "Th": 0.01}, "lowest_empty_state_shares": {"O": 0.4, "Si": 0.0, "Hf": 0.6, "Ra": 0.0, "Th": 0.0}, "threshold_shift_V": -0.671, "largest_force_left_eV_per_angstrom": 0.084, "dopants": {"Ra": {"effective_coordination_number": 6.15, "oxygen_bond_angstrom": 2.812, "share_of_its_oxygens_on_Si": 0.33, "share_of_its_oxygens_on_Hf": 0.67}, "Th": {"effective_coordination_number": 5.09, "oxygen_bond_angstrom": 2.309, "share_of_its_oxygens_on_Si": 0.5, "share_of_its_oxygens_on_Hf": 0.31}}, "Si_O_Si_bridges": 41, "oxygens_on_one_Si": 13, "O_O_bonds": 0}, "structure_from_the_learned_potentials": {"cell_angstrom": [10.5, 10.5, 30.0], "elements": "O Si O O Si O O O O O O O Si Si O O Si Si O O Si O O O O O O Si Si O Si Si O Si Si Si O Si O O O Si Si O O O O O Si Si O O Si Si O O O O O O Si O O O O Si O O O O Si O O O O Hf O O Hf O O O O O O O Hf O O O O O O Hf O O O O Hf O O O Hf Hf O O Hf Hf O O O O O O O O Hf O Hf O Hf Hf O Hf O Hf O Hf O Hf Hf O Hf O O Hf O Hf Hf O O Hf O Hf O O Ra O O O Th Th O O O Th O O O Ra Ra O Ra Th", "tags": "11101010001001110000010010011111101100010101111100010010000101001011001012222211221111222121212211221211112221111112122212222121211121212221121111111111111111111111", "positions_angstrom": [[0.255, 4.201, 12.292], [1.155, 8.933, 13.661], [7.405, 1.084, 12.646], [10.174, 3.996, 5.266], [6.174, 5.092, 14.679], [6.128, 1.006, 5.744], [4.593, 2.299, 12.549], [4.032, 7.667, 8.367], [0.287, 7.834, 7.582], [8.171, 8.088, 7.932], [4.623, 4.68, 14.358], [9.475, 1.37, 5.657], [5.433, 10.312, 6.638], [3.348, 4.022, 9.564], [9.781, 8.562, 9.925], [8.717, 7.387, 12.199], [9.619, 8.668, 8.332], [2.504, 10.096, 6.9], [2.319, 4.42, 5.645], [2.261, 8.677, 6.098], [0.765, 8.012, 6.038], [6.674, 7.161, 9.894], [1.303, 0.606, 6.527], [10.314, 9.224, 5.427], [0.302, 6.464, 11.102], [5.412, 8.695, 6.321], [7.575, 3.194, 5.568], [3.195, 5.465, 14.268], [3.408, 7.642, 12.129], [4.736, 4.197, 10.456], [5.927, 8.405, 10.661], [7.498, 1.852, 11.234], [10.248, 4.185, 9.833], [4.936, 7.294, 7.063], [4.558, 2.642, 11.016], [0.72, 4.89, 10.93], [6.409, 2.52, 7.87], [6.594, 1.3, 8.932], [6.242, 6.45, 7.51], [3.249, 2.414, 10.027], [8.523, 5.543, 8.49], [10.031, 7.876, 11.365], [10.264, 0.127, 6.311], [7.982, 1.183, 9.786], [0.718, 7.619, 14.486], [3.019, 6.519, 15.506], [7.892, 3.37, 11.403], [4.789, 9.374, 9.994], [9.132, 2.937, 5.975], [0.816, 5.0, 5.898], [6.099, 10.469, 8.121], [2.748, 7.975, 10.645], [6.217, 2.586, 6.245], [9.75, 4.507, 8.364], [2.761, 8.712, 13.162], [9.269, 3.171, 7.579], [0.504, 5.069, 7.496], [4.152, 6.164, 6.187], [0.719, 6.55, 5.334], [7.022, 9.34, 11.304], [3.755, 4.588, 6.417], [2.193, 4.873, 10.277], [2.544, 9.824, 8.492], [3.454, 4.271, 7.981], [0.287, 8.987, 12.268], [7.463, 6.754, 8.503], [7.03, 3.898, 13.954], [7.73, 1.465, 15.511], [3.888, 0.28, 6.497], [4.923, 3.544, 5.919], [3.422, 8.758, 9.376], [9.679, 10.195, 7.774], [9.598, 5.406, 14.704], [2.784, 2.484, 22.714], [0.058, 2.475, 22.909], [4.188, 7.725, 23.204], [2.816, 0.726, 24.665], [8.068, 0.727, 24.665], [0.845, 5.943, 15.658], [6.293, 2.022, 19.56], [0.052, 5.972, 22.913], [8.062, 4.226, 24.68], [1.187, 5.546, 19.59], [6.744, 4.46, 20.336], [9.113, 5.975, 18.967], [6.011, 8.292, 17.418], [9.435, 4.222, 23.204], [2.812, 4.224, 24.674], [0.378, 0.72, 24.724], [6.768, 7.454, 20.327], [2.776, 5.969, 22.717], [3.495, 2.177, 18.832], [8.026, 5.97, 22.719], [5.189, 8.051, 19.197], [8.035, 2.486, 22.718], [0.059, 9.47, 22.905], [8.869, 8.923, 18.812], [5.414, 0.811, 17.047], [1.526, 2.474, 24.296], [8.065, 7.723, 24.669], [4.01, 7.86, 21.092], [5.624, 7.73, 24.734], [7.95, 9.229, 20.563], [10.382, 0.887, 19.302], [3.143, 6.178, 12.772], [0.245, 4.361, 16.944], [4.188, 4.226, 23.204], [6.777, 2.478, 24.301], [5.305, 9.474, 22.912], [0.931, 9.585, 19.073], [8.959, 2.689, 18.973], [9.283, 4.242, 21.081], [6.312, 9.875, 19.638], [3.925, 0.733, 21.015], [1.335, 0.724, 20.918], [0.374, 7.723, 24.729], [8.031, 5.905, 20.663], [5.628, 0.726, 24.726], [9.44, 7.721, 23.201], [5.621, 4.226, 24.733], [0.105, 7.658, 19.175], [4.194, 0.728, 23.2], [2.813, 7.723, 24.671], [6.772, 5.975, 24.304], [5.309, 2.479, 22.911], [7.802, 2.722, 20.567], [5.302, 5.978, 22.918], [2.444, 9.54, 20.593], [2.783, 9.473, 22.716], [10.345, 4.25, 18.838], [2.817, 6.138, 20.578], [3.979, 6.446, 18.94], [1.525, 9.47, 24.296], [9.278, 7.682, 21.072], [8.035, 9.473, 22.717], [2.601, 2.354, 20.607], [0.371, 4.222, 24.73], [9.445, 0.722, 23.199], [6.775, 9.475, 24.298], [0.978, 2.645, 19.382], [8.21, 9.124, 15.346], [1.521, 5.97, 24.3], [8.912, 0.656, 20.801], [4.889, 0.78, 18.99], [9.738, 0.678, 17.436], [5.845, 1.747, 10.393], [8.171, 6.816, 16.628], [3.538, 4.216, 20.962], [1.498, 7.753, 20.694], [5.054, 7.789, 11.962], [7.124, 8.839, 13.459], [5.928, 1.781, 14.361], [0.54, 7.168, 17.302], [3.712, 9.5, 18.928], [1.213, 10.255, 14.552], [8.695, 5.076, 12.75], [6.779, 6.472, 14.037], [5.551, 10.088, 14.382], [1.934, 4.512, 14.572], [3.326, 9.104, 16.098], [5.011, 4.228, 18.209], [6.398, 5.01, 16.254], [10.493, 2.028, 15.175], [7.608, 10.373, 17.07]]}, "structure_after_r2SCAN": {"cell_angstrom": [10.5, 10.5, 30.0], "elements": "O Si O O Si O O O O O O O Si Si O O Si Si O O Si O O O O O O Si Si O Si Si O Si Si Si O Si O O O Si Si O O O O O Si Si O O Si Si O O O O O O Si O O O O Si O O O O Si O O O O Hf O O Hf O O O O O O O Hf O O O O O O Hf O O O O Hf O O O Hf Hf O O Hf Hf O O O O O O O O Hf O Hf O Hf Hf O Hf O Hf O Hf O Hf Hf O Hf O O Hf O Hf Hf O O Hf O Hf O O Ra O O O Th Th O O O Th O O O Ra Ra O Ra Th", "tags": "11101010001001110000010010011111101100010101111100010010000101001011001012222211221111222121212211221211112221111112122212222121211121212221121111111111111111111111", "positions_angstrom": [[0.355, 4.198, 12.283], [1.324, 9.162, 13.591], [7.49, 1.139, 12.578], [10.174, 3.996, 5.266], [6.285, 5.295, 14.596], [6.128, 1.006, 5.744], [4.703, 2.405, 12.578], [4.032, 7.667, 8.367], [0.287, 7.834, 7.582], [8.171, 8.088, 7.932], [4.744, 4.872, 14.255], [9.475, 1.37, 5.657], [5.433, 10.312, 6.638], [3.392, 4.052, 9.573], [9.833, 8.583, 9.911], [8.844, 7.562, 12.237], [9.619, 8.668, 8.332], [2.504, 10.096, 6.9], [2.319, 4.42, 5.645], [2.261, 8.677, 6.098], [0.765, 8.012, 6.038], [6.696, 7.165, 9.894], [1.303, 0.606, 6.527], [10.314, 9.224, 5.427], [0.301, 6.473, 11.125], [5.412, 8.695, 6.321], [7.575, 3.194, 5.568], [3.299, 5.609, 14.227], [3.464, 7.728, 12.111], [4.794, 4.251, 10.431], [5.962, 8.432, 10.652], [7.583, 1.927, 11.188], [10.297, 4.215, 9.821], [4.936, 7.294, 7.063], [4.627, 2.707, 11.042], [0.78, 4.909, 10.92], [6.409, 2.52, 7.87], [6.594, 1.3, 8.932], [6.242, 6.45, 7.51], [3.296, 2.464, 10.078], [8.523, 5.543, 8.49], [10.151, 7.964, 11.367], [10.264, 0.127, 6.311], [8.012, 1.22, 9.736], [0.857, 7.875, 14.438], [3.161, 6.717, 15.414], [7.982, 3.441, 11.332], [4.812, 9.383, 9.968], [9.132, 2.937, 5.975], [0.816, 5.0, 5.898], [6.099, 10.469, 8.121], [2.763, 8.005, 10.638], [6.217, 2.586, 6.245], [9.75, 4.507, 8.364], [2.927, 8.862, 13.13], [9.269, 3.171, 7.579], [0.504, 5.069, 7.496], [4.152, 6.164, 6.187], [0.719, 6.55, 5.334], [7.065, 9.393, 11.227], [3.755, 4.588, 6.417], [2.24, 4.932, 10.252], [2.544, 9.824, 8.492], [3.454, 4.271, 7.981], [0.486, 9.091, 12.164], [7.463, 6.754, 8.503], [7.144, 4.113, 13.844], [8.046, 1.659, 15.33], [3.888, 0.28, 6.497], [4.923, 3.544, 5.919], [3.437, 8.77, 9.374], [9.679, 10.195, 7.774], [9.794, 5.603, 14.618], [3.034, 2.939, 22.692], [0.309, 2.931, 22.886], [4.439, 8.181, 23.182], [3.067, 1.182, 24.643], [8.318, 1.183, 24.643], [1.026, 6.251, 15.635], [6.459, 2.451, 19.709], [0.302, 6.428, 22.891], [8.312, 4.682, 24.658], [1.464, 5.981, 19.551], [7.06, 4.942, 20.206], [9.396, 6.453, 18.965], [6.236, 8.555, 17.405], [9.685, 4.678, 23.182], [3.062, 4.68, 24.652], [0.628, 1.176, 24.702], [7.02, 7.935, 20.397], [3.026, 6.425, 22.695], [3.712, 2.515, 18.774], [8.276, 6.426, 22.696], [5.462, 8.465, 19.191], [8.285, 2.942, 22.696], [0.309, 9.926, 22.883], [9.153, 9.347, 18.789], [5.805, 1.289, 17.018], [1.776, 2.93, 24.274], [8.315, 8.179, 24.647], [4.261, 8.315, 21.086], [5.874, 8.185, 24.712], [8.23, 9.678, 20.527], [10.648, 1.345, 19.279], [3.132, 6.273, 12.725], [0.383, 4.78, 16.972], [4.438, 4.682, 23.182], [7.027, 2.934, 24.279], [5.555, 9.93, 22.89], [1.209, 10.041, 19.047], [9.209, 3.112, 18.984], [9.542, 4.716, 21.076], [6.648, 10.308, 19.494], [4.195, 1.154, 20.999], [1.608, 1.166, 20.897], [0.624, 8.179, 24.707], [8.302, 6.386, 20.644], [5.878, 1.182, 24.704], [9.69, 8.177, 23.179], [5.871, 4.682, 24.711], [0.39, 8.1, 19.094], [4.444, 1.184, 23.178], [3.063, 8.179, 24.649], [7.022, 6.431, 24.282], [5.56, 2.934, 22.889], [8.034, 3.182, 20.544], [5.552, 6.434, 22.896], [2.718, 9.98, 20.553], [3.033, 9.929, 22.694], [10.586, 4.693, 18.872], [3.08, 6.574, 20.547], [4.25, 6.872, 18.943], [1.775, 9.926, 24.274], [9.557, 8.149, 21.064], [8.285, 9.929, 22.695], [2.885, 2.773, 20.565], [0.621, 4.678, 24.708], [9.695, 1.178, 23.177], [7.025, 9.931, 24.276], [1.238, 3.104, 19.392], [8.407, 9.255, 15.3], [1.771, 6.426, 24.278], [9.19, 1.095, 20.795], [5.183, 1.182, 18.917], [10.008, 1.109, 17.418], [5.88, 1.791, 10.384], [8.311, 6.945, 16.598], [3.799, 4.645, 20.938], [1.769, 8.192, 20.632], [5.103, 7.821, 11.94], [7.283, 9.05, 13.428], [6.134, 1.99, 14.402], [0.847, 7.565, 17.25], [4.006, 9.921, 18.895], [1.365, 10.531, 14.387], [8.83, 5.225, 12.729], [6.875, 6.694, 14.013], [5.749, 10.305, 14.443], [2.054, 4.668, 14.611], [3.549, 9.278, 16.054], [5.222, 4.585, 18.232], [6.53, 5.119, 16.152], [10.766, 2.444, 15.038], [7.976, 10.649, 16.96]]}, "run_times": ["melt and quench of 2 cells with the learned potential PET-MAD, 64 runs (164 atoms): 2,146 to 8,077 s each on 4 vCPUs (AMD EPYC, Intel Xeon).", "r²SCAN relaxation, 128 runs (164 atoms): 296 to 2,464 s each on 16 vCPUs (AMD EPYC, Intel Xeon).", "HSE06 single point, 4 runs (164 atoms): 992 to 1,272 s each on 16 vCPUs (Intel Xeon)."]}